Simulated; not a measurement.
{"formula": "CaYCuTe2Se", "space_group": "Cmcm", "property": "dielectric response", "method": {"name": "r²SCAN perturbation theory for the field, and r²SCAN+rVV10 finite displacements for the vibrations, at 0 K", "program": "dft", "known_error": "In our tests against measurements, in r²SCAN, electronic permittivities over 5, in transition metals' compounds, were typically 16% too high (12 crystals), and static ones under 20 in those compounds were 13% off (10, mostly measured at room temperature)."}, "notes": ["In our tests on crystals that have gaps under 1.5 eV and no Pb or Bi, the electronic permittivity was up to 40% off.", "Our six compounds of Cu had electronic permittivities 15 to 38% too high.", "The indices and the reflectance, at normal incidence, hold well below the gap and above the vibrations, and the polarisability is by Clausius and Mossotti's relation. A single permittivity is a mean over directions, and the single index and the reflectance follow from the mean electronic permittivity. The principal indices are listed lowest first, and the birefringence is their spread.", "Tensors have x along a and y in the plane of a and b, and a Born tensor is that of the atom at its site's listed position, with a row for each direction of the field.", "The listed frequencies are harmonic, at Γ and transverse, with each degenerate set given once. Stability away from Γ wasn't calculated.", "The values leave out spin–orbit coupling.", "The remaining notes are on the crystal's structure and ground state.", "r²SCAN+rVV10 puts Cu's and Ag's filled d levels too high, so such a compound's gap is typically 0.6 to 1.1 eV too narrow, and can close.", "With spin–orbit coupling a gap in r²SCAN+rVV10 is usually too narrow, so it needn't be nearer the real one than the gap without."], "caution": "Some of these results are doubtful; see the notes after them.", "structure": {"cell": {"a": 4.175, "b": 13.958, "c": 10.667}, "sites": [["Ca", "4c", 0, 0.2668, 0.25], ["Y", "4a", 0, 0, 0], ["Cu", "4c", 0, 0.5219, 0.25], ["Te", "8f", 0, 0.3513, 0.5694], ["Se", "4c", 0, 0.9219, 0.25]], "relaxed_in": "r²SCAN+rVV10", "starting_structure": "a calculated one from the Open Quantum Materials Database"}, "values": {"static_permittivity": 17.8, "electronic_permittivity": 8.72, "ionic_permittivity": 9.03, "refractive_index": 2.95, "principal_refractive_indices": [2.934, 2.934, 2.993], "birefringence": 0.06, "reflectance_below_the_gap": 0.244, "electronic_polarisability_Å3_per_formula_unit": 26.7, "static_permittivity_tensor": [[16.8, 0, 0], [0, 16.4, 0], [0, 0, 20.1]], "electronic_permittivity_tensor": [[8.96, 0, 0], [0, 8.61, 0], [0, 0, 8.61]], "born_charges_e": [{"site": "Ca", "mean": 2.95, "tensor": [[2.64, 0, 0], [0, 3.4, 0], [0, 0, 2.81]]}, {"site": "Y", "mean": 3.8, "tensor": [[4.46, 0, 0], [0, 2.81, 0.69], [0, 0.36, 4.14]]}, {"site": "Cu", "mean": 0.51, "tensor": [[0.61, 0, 0], [0, 0.57, 0], [0, 0, 0.35]]}, {"site": "Te", "mean": -2.34, "tensor": [[-2.7, 0, 0], [0, -2.27, 0.34], [0, 0.52, -2.06]]}, {"site": "Se", "mean": -2.57, "tensor": [[-2.32, 0, 0], [0, -2.22, 0], [0, 0, -3.17]]}], "infrared_active_frequencies_cm-1": [52, 66, 78, 85, 109, 118, 121, 133, 139, 139, 159, 160, 172, 180, 181, 194], "permittivity_that_each_adds": [0.33, 0.0, 0.13, 0.24, 1.73, 0.57, 0.01, 0.68, 0.17, 0.69, 1.91, 1.47, 0.93, 0.02, 0.01, 0.15], "other_optical_frequencies_cm-1": [50, 61, 70, 74, 92, 94, 100, 109, 126, 134, 137, 139, 154, 157, 158, 165, 173], "highest_polar_longitudinal_frequency_cm-1": 215}, "ground_state": {"method": "r²SCAN+rVV10", "program": "dft", "energy_above_hull_meV_per_atom": 36, "magnetic_order": "none"}, "notes_on_the_results": {"notes": ["The least direct gap is only 1.17 eV in r²SCAN+rVV10, whose gaps are usually too narrow, so the electronic permittivity and the figures that grow with it may be too large. In our tests r²SCAN's ε∞ was 7% above measurement in GaAs, but 29% in Cu₂O, whose band edge has d states.", "Of the 9.03 that the ions add to the mean permittivity, 1.91 comes from the vibration at 159 cm⁻¹ (kinetic energy 39% Se, 38% Ca and 12% Y), 1.73 from that at 109 cm⁻¹ (77% Ca and 14% Te) and 1.47 from that at 160 cm⁻¹ (45% Ca and 43% Se). The lowest vibration that adds 0.1 or more is at 52 cm⁻¹ (54% Te, 24% Y and 13% Ca), and adds 0.33. The polar vibrations' mean frequency, weighted by what each adds and taken over inverse squares, is 121 cm⁻¹.", "The lowest optical vibration's kinetic energy is 73% Te and 27% Y, and the highest one's 64% Y, 19% Te and 11% Ca.", "The structure's symmetry forbids piezoelectricity."]}, "run_times": {"this_property": ["r²SCAN+rVV10 finite-difference Γ-point phonons with their ground state (12 atoms, 96 k-points): 4.2 min on 16 vCPUs (Intel Xeon).", "r²SCAN DFPT permittivity and Born charges with their ground state (12 atoms, 96 k-points, 324-point k-mesh for the density and further k-points of its own for the field's response): 4.2 min on 16 vCPUs (Intel Xeon).", "Together these used 2.2 vCPU-hours."]}}